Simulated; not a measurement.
{"formula": "Tl3(B12H12)Cl", "space_group": "R-3m", "property": "refractive index and optical absorption", "method": {"name": "r²SCAN with spin–orbit coupling, by independent particles, with the shift that would give HSE06's gap without the coupling, and without excitons, local fields or phonons", "program": "dft", "known_error": "In our tests it missed 15 measured gaps of compounds of Tl, Pb or Bi by 0.4 eV on average, mostly too low, and eight refractive indices were 4% too high."}, "notes": ["Each transition is smeared by 0.1 eV, which limits how well an onset is placed.", "In our tests on five halides of Tl or Pb, HSE06's gap with the coupling was 0.4 to 1.0 eV narrower than the measured one.", "The remaining notes are on the crystal's structure and ground state.", "Without spin–orbit coupling, the gap in r²SCAN of a halide of Tl or Pb is typically about 10% too narrow.", "With spin–orbit coupling a gap in r²SCAN is usually too narrow, so it needn't be nearer the real one than the gap without."], "values": {"refractive_index_at_long_wavelengths": 2.03, "electronic_permittivity": 4.14, "refractive_index_at_589_nm": 2.09, "refractive_index_at_589_nm_by_polarisation": {"across c": 2.1, "along c": 2.09}, "birefringence_at_long_wavelengths": 0.012, "birefringence_at_589_nm": 0.014, "abbe_number": 24, "onset_of_direct_absorption_at_1_per_μm_eV": 4.5, "onset_above_band_gap_eV": 0.03, "onset_of_direct_absorption_at_10_per_μm_eV": 4.63, "direct_absorption_at_589_nm_per_μm": 0, "efficiency_of_an_ideal_solar_cell_0.5_μm_thick_by_direct_absorption_percent": 0.0}, "structure": {"cell": {"a": 9.954, "c": 11.128}, "sites": [["Tl", "9d", 0.5, 0, 0.5], ["B", "18h", 0.0592, 0.9408, 0.3797], ["B", "18h", 0.0961, 0.9039, 0.5286], ["H", "18h", 0.1009, 0.8991, 0.294], ["H", "18h", 0.1642, 0.8358, 0.5511], ["Cl", "3a", 0, 0, 0]], "relaxed_in": "r²SCAN", "starting_structure": "a guess, made by putting other elements into another crystal's structure, and relaxing or resizing it with learned potentials"}, "ground_state": {"method": "r²SCAN", "program": "dft", "energy_above_hull_meV_per_atom": 2, "magnetic_order": "none"}, "notes_on_the_results": {"notes": ["Every transition is moved up by 0.60 eV, which without the coupling would make the least direct gap 5.03 eV, as in HSE06. The coupling narrows r²SCAN's least direct gap by 0.52 eV, to 3.90 eV, which the shift makes 4.50 eV. It narrows r²SCAN's band gap by 0.50 eV, and the same change turns the 4.97 eV in HSE06 into 4.47 eV.", "Up to 12 eV, the mean ε₂, smoothed by 0.1 eV, has peaks of 5.6 at 7.3 eV, 8.0 at 8.8 eV and 4.7 at 10.7 eV.", "Without the coupling, by the same functional and shift, absorption would reach 1 per μm at 5.03 eV, which is 0.06 eV above its band gap of 4.97 eV; the index at 589 nm would be 2.07; the Abbe number would be 26.9; a film's efficiency would be 0.0%."]}, "run_times": {"this_property": ["r²SCAN single point, 2 runs (28 atoms): 8 s (32 k-points) and 34 s (128 k-points) on 4 vCPUs (Intel Xeon).", "HSE06 single point with band energies (28 atoms, 3×3×3 k-mesh, bands at 4 k-points): 14 s on 16 vCPUs (AMD EPYC).", "r²SCAN+SOC single point with band energies (28 atoms, 32 k-points, with a search for the band edges over many further k-points): 19 s on 16 vCPUs (Intel Xeon).", "r²SCAN+SOC single point with independent-particle optics (28 atoms, 54 k-points, 3,456-point k-mesh for the optics, 242 bands): 15 min on 16 vCPUs (Intel Xeon).", "r²SCAN single point with independent-particle optics (28 atoms, 54 k-points, 3,456-point k-mesh for the optics, 121 bands): 93 s on 16 vCPUs (Intel Xeon).", "r²SCAN single point with independent-particle optics (28 atoms, 54 k-points, 121 bands, k·p interpolation between the k-points): 54 s on 4 vCPUs (Intel Xeon).", "Together these used 4.8 vCPU-hours."]}}